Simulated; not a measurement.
{"formula": "Bi3In5S12", "space_group": "C2/m", "property": "point defect", "of": {"defect": "S vacancy", "site": ["S", "4i", 0.193, 0, 0.3482]}, "method": {"name": "r²SCAN supercell at one k-point, searched from several starting structures in PBEsol, corrected for its size, and set against HSE06's band edges", "program": "VASP 6.6.1, with our DFT code for the band edges and the permittivity, and pydefect 0.10.1 for the correction", "known_error": "Seven anion vacancies' levels were 0.6 eV from measured ones on average; formation energies were 0.5 eV off for Schottky and Frenkel pairs, nearly all in halides, and a like calculation of neutral oxygen vacancies was 0.8 eV off."}, "notes": ["The remaining notes are on the crystal's structure and ground state.", "With spin–orbit coupling a gap in r²SCAN is usually too narrow, so it needn't be nearer the real one than the gap without."], "caution": "Some of these results are doubtful; see the notes after them.", "values": {"host_band_gap_eV": 2.09, "stable_charges": [2, 0], "further_charges_may_be_stable": true, "transition_levels": [{"charges": "+2/0", "above_valence_band_eV": 1.59, "below_conduction_band_eV": 0.49}], "formation_energy_with_fermi_level_at_valence_band_top_eV": {"+2": -2.29, "0": 0.9}, "formation_energy_with_fermi_level_in_mid_gap_eV": -0.2, "growth_for_these_energies": {"favours_the_defect": "most", "chemical_potentials_from_elements_at_0_K_eV": {"S": -0.73}, "in_equilibrium_with": ["the phases into which the crystal would decompose, in its place", "elemental Bi", "solid In₂S₃ from the Materials Project", "solid BiInS₃ (structure by analogy)"]}, "opposite_growth": {"chemical_potentials_from_elements_at_0_K_eV": {"S": 0.0}, "in_equilibrium_with": ["the phases into which the crystal would decompose, in its place", "elemental S"], "adds_to_formation_energy_eV": 0.73}}, "structure": {"cell": {"a": 33.423, "b": 3.892, "c": 14.464, "beta": 90.36}, "sites": [["Bi", "4i", 0.1344, 0, 0.4855], ["Bi", "4i", 0.3228, 0, 0.7699], ["Bi", "4i", 0.447, 0, 0.2902], ["In", "2a", 0, 0, 0], ["In", "2c", 0, 0, 0.5], ["In", "4i", 0.0698, 0, 0.22], ["In", "4i", 0.2179, 0, 0.9161], ["In", "4i", 0.3264, 0, 0.2799], ["In", "4i", 0.4022, 0, 0.0059], ["S", "4i", 0.0057, 0, 0.3187], ["S", "4i", 0.0621, 0, 0.9013], ["S", "4i", 0.1144, 0, 0.6816], ["S", "4i", 0.1251, 0, 0.1028], ["S", "4i", 0.193, 0, 0.3482], ["S", "4i", 0.2217, 0, 0.7372], ["S", "4i", 0.2277, 0, 0.0902], ["S", "4i", 0.3185, 0, 0.4591], ["S", "4i", 0.3376, 0, 0.1016], ["S", "4i", 0.397, 0, 0.6897], ["S", "4i", 0.4472, 0, 0.4729], ["S", "4i", 0.4661, 0, 0.8947]], "relaxed_in": "r²SCAN", "starting_structure": "a calculated one from the Materials Project"}, "ground_state": {"method": "r²SCAN", "program": "our DFT code", "energy_above_hull_meV_per_atom": 10, "magnetic_order": "none"}, "notes_on_the_results": {"notes": ["Charges from +2 to 0 were calculated, in a supercell of 120 atoms whose images lie 11.7 Å apart. There, at one mean-value k-point, away from Γ, VASP relaxed nine defect structures with PBEsol, and then, with r²SCAN, the best at each charge that the defect held. A relaxation stops, often at its first step in the second functional, once it is predicted to gain under 4 meV more in the first or 8 meV in the second, and that gain is counted. One that runs out of steps may have up to 50 meV left. The size correction (after Kumagai and Oba) uses a static permittivity of 28 to 62 by axis. Of three sites it is on the one that is lowest at a charge of +2, by 1.01 and 1.19 eV in PBEsol. Its other charges were started only there, and on another site its levels may differ. Of the twelve sites that S has, only three were calculated.", "Aligned by the mean electrostatic potential, HSE06's valence-band top lies 0.33 eV below r²SCAN's, and its conduction-band bottom 0.12 eV above r²SCAN's, whose gap is 1.64 eV with the supercell's settings. These values leave out spin–orbit coupling, which narrows the ground state's gap by 0.12 eV. Unless it is said below, a deep level stays put while those edges move, so its depth changes by that edge's shift.", "The level (+2/0) takes more than one electron at once, but there the charge +1 lies 0.08 eV higher with its electron self-trapped (and its self-interaction taken out), so near that a negative U isn't shown.", "At a charge of +2, its 3 nearest Bi (at first 2.64 to 2.80 Å away) move about 0.45 Å outwards. At a charge of 0, its 3 nearest Bi (at first 2.64 to 2.80 Å away) move by up to 0.5 Å outwards and 0.2 Å inwards.", "These energies put the crystal 10 meV per atom above its competing phases of other formulas, which is within the functional's error, so it is taken as level with them, which narrows the chemical potentials' range or fixes them.", "The following capture's numbers are only for information, and aren't settled, since one of its two states is never stable. At a charge of +1 the defect can capture a hole from the valence-band top, which frees 1.67 eV. The atoms then move, by 10.2 amu^½ Å in mass-weighted distance, and give 0.88 eV to phonons, so the emission peaks at 0.79 eV. Of that relaxation, 0.13 eV is the correction for the cell's size, mostly for the ions' polarisation beyond it. The motion and its forces are only those within the cell. By the forces that set off that motion, the phonons' mean energy is 13 meV, and so the Huang–Rhys factor is 66. That makes the band 0.26 eV wide at half its height in the cold, and 0.51 eV at 300 K. The two states' parabolas cross 0.18 eV up, which is the classical barrier to capture without light. Any error in HSE06's gap passes into these energies. This capture is at the level (+2/+1), 1.67 eV above the valence-band top and 0.41 eV below the conduction-band bottom. That isn't among the levels above, since the state at a charge of +1 misses being stable by 0.08 eV where it comes nearest. In that state the electron traps itself. 57% of its orbital is on one Bi. The Bi's 4 bonds to S, of 2.65 to 2.94 Å, change by between −0.22 and +0.63 Å. The Bi moves 0.66 Å relative to those neighbours.", "No run was made at a negative charge, since the search stops where PBEsol shows no level of the defect's own for more electrons, so such a state isn't ruled out.", "With the Fermi level at the valence-band top, the formation energy is −0.61 eV at a charge of +1. By these runs that charge is never stable.", "With the Fermi level less than 1.14 eV above the valence-band top its energy is below zero, so it would form until it had pushed the Fermi level back.", "The remaining notes are on the crystal's structure and ground state.", "The ground state's band edges weren't searched for again with spin–orbit coupling, so its gap with that may be too wide.", "Spin–orbit coupling narrows the gap in r²SCAN little, if at all. In our tests on such compounds of Pb, Bi or Po, that gap was typically 20 to 30% narrower than HSE06's, which may itself be too wide."]}, "run_times": {"this_property": ["Our DFT code, r²SCAN single point (40 atoms, 20 k-points): 7 s on 16 vCPUs (AMD EPYC).", "Our DFT code, HSE06 single point with band energies (40 atoms, 10 k-points, bands at 4 k-points): 4.7 min on 32 vCPUs (AMD EPYC).", "Our DFT code, r²SCAN single point with band energies (40 atoms, 40 k-points, bands at 4 k-points): 12 s on 16 vCPUs (AMD EPYC).", "Our DFT code, r²SCAN DFPT Γ-point phonons, permittivity and Born charges with their ground state (40 atoms, 40 k-points, further k-points of its own for the field's response): 10 min on 16 vCPUs (AMD EPYC).", "Our DFT code, r²SCAN DFPT Γ-point phonons with their ground state (40 atoms, 96 k-points): 39 min on 16 vCPUs (AMD EPYC).", "pydefect, finite-size charge corrections, 10 runs: 2 to 9 s each on 4 vCPUs (AMD EPYC), summing to 36 s.", "Its runs, timed or not, include those on the perfect crystal, and any on an element, but not those behind its hull of competing phases."]}}